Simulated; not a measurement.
{"formula": "Sr3SeS2", "space_group": "Immm", "property": "Seebeck coefficient against doping and temperature", "of": {"carriers": "holes"}, "method": {"name": "Boltzmann equation at a constant relaxation time, on HSE06's bands with spin–orbit coupling, as our own script fitted them to its levels and r²SCAN's", "program": "The DFT code and BoltzTraP2 26.3.1", "known_error": "In our only tests with gaps over 1 eV in r²SCAN, on three oxides and TiCoSb, whose gaps reach 2.2 eV, it fell short of all 14 measured coefficients, typically by a third."}, "notes": ["BoltzTraP2 interpolated the bands from 314 k-points that symmetry leaves distinct, and misses further points near the edges by about 1 meV.", "Each mass is that of one parabolic band with as many holes and the same conductivity or Seebeck coefficient.", "The values without an axis are for grains of all orientations side by side.", "While one sign of carrier conducts, the coefficient depends on how the relaxation time changes with energy, and not on its length. The second set of values has scattering in proportion to the density of states, which in doped crystals missed measurements by more, nearly always falling short, and sometimes had the wrong sign.", "Doping only moves the Fermi level in the static crystal's bands, which is crude at 10²¹ per cm³. Phonon drag and polarons are left out, and whether the crystal can be so doped or so heated isn't calculated.", "The remaining notes are on the crystal's structure and ground state.", "The gap in r²SCAN+rVV10 is typically 20 to 30% too narrow, by our tests."], "caution": "Some of these results are doubtful; see the notes after them.", "values": {"net_doping_per_cm3": [1e+18, 1e+19, 1e+20, 1e+21], "seebeck_coefficient_microvolt_per_K": {"300 K": [488, 297, 140, 50], "600 K": [612, 415, 230, 99], "900 K": [686, 489, 297, 141]}, "seebeck_coefficient_with_scattering_by_density_of_states_microvolt_per_K": {"300 K": [390, 203, 75, 9], "600 K": [515, 319, 145, 28], "900 K": [586, 389, 201, 55]}, "seebeck_coefficient_by_axis_microvolt_per_K": {"a": {"300 K": [470, 280, 130, 50], "600 K": [600, 404, 223, 101], "900 K": [682, 484, 294, 144]}, "b": {"300 K": [508, 317, 151, 53], "600 K": [626, 429, 242, 108], "900 K": [701, 503, 311, 154]}, "c": {"300 K": [499, 307, 143, 46], "600 K": [613, 416, 228, 88], "900 K": [677, 479, 286, 122]}}, "conductivity_over_relaxation_time_1e18_per_ohm_m_s": {"300 K": [0.035, 0.34, 3.1, 23], "600 K": [0.029, 0.29, 2.8, 23], "900 K": [0.026, 0.26, 2.5, 21]}, "conductivity_over_relaxation_time_by_axis_1e18_per_ohm_m_s": {"a": {"300 K": [0.047, 0.45, 3.7, 26], "600 K": [0.035, 0.35, 3.3, 25], "900 K": [0.03, 0.29, 2.8, 24]}, "b": {"300 K": [0.026, 0.26, 2.7, 23], "600 K": [0.026, 0.26, 2.6, 22], "900 K": [0.024, 0.24, 2.4, 21]}, "c": {"300 K": [0.03, 0.3, 2.9, 21], "600 K": [0.027, 0.27, 2.6, 20], "900 K": [0.023, 0.23, 2.2, 18]}}, "fermi_level_below_the_valence_band_top_eV": {"300 K": [-0.07, -0.01, 0.07, 0.26], "600 K": [-0.22, -0.1, 0.03, 0.24], "900 K": [-0.4, -0.22, -0.03, 0.21]}, "conductivity_mass_in_electron_masses": {"300 K": [0.81, 0.83, 0.9, 1.2], "600 K": [0.96, 0.96, 1.0, 1.2], "900 K": [1.1, 1.1, 1.1, 1.3]}, "seebeck_mass_in_electron_masses": {"300 K": [0.96, 1.0, 1.2, 1.7], "600 K": [1.3, 1.3, 1.3, 1.8], "900 K": [1.5, 1.5, 1.5, 1.9]}, "highest_power_factor_over_relaxation_time_1e10_W_per_m_K2_s": {"300 K": 6.3, "600 K": 22, "900 K": 42}, "doping_at_that_power_factor_per_cm3": {"300 K": 2e+20, "600 K": 1e+21, "900 K": 1e+21}, "seebeck_coefficient_at_that_power_factor_microvolt_per_K": {"300 K": 114, "600 K": 99, "900 K": 141}, "with_a_coefficient_of_at_least_100_microvolt_per_K": {"highest_power_factor_over_relaxation_time_1e10_W_per_m_K2_s": {"600 K": 22}, "doping_at_that_power_factor_per_cm3": {"600 K": 1e+21}, "seebeck_coefficient_at_that_power_factor_microvolt_per_K": {"600 K": 101}}, "gap_of_these_bands_eV": 3.17}, "structure": {"cell": {"a": 4.304, "b": 6.098, "c": 12.926}, "sites": [["Sr", "2a", 0, 0, 0], ["Sr", "4i", 0, 0, 0.3279], ["Se", "2d", 0.5, 0, 0.5], ["S", "4j", 0.5, 0, 0.166]], "relaxed_in": "r²SCAN+rVV10", "starting_structure": "a calculated one from the Alexandria database"}, "ground_state": {"method": "r²SCAN+rVV10", "program": "dft", "energy_above_hull_meV_per_atom": 7, "magnetic_order": "none"}, "notes_on_the_results": {"notes": ["The bands are r²SCAN's, corrected by a fit to HSE06's own levels at 60 k-points. Near the edges the fit misses a point that is left out of it by about 1 meV, on average.", "The bands have a gap of 3.17 eV, against a gap of 2.69 eV in r²SCAN with spin–orbit coupling.", "Within 0.3 eV of their top, the valence bands have maxima at Γ (one valley), at Γ (one valley, 0.05 eV lower) and at Γ (one valley, 0.29 eV lower).", "The highest power factor is sought among the dopings of 10¹⁷ to 10²¹ per cm³ that give the coefficient the carriers' own sign, and leave the Fermi level within 0.5 eV of the gap. At 600 and 900 K it is still rising at one of those limits. At 600 K its coefficient is under 100 μV/K in size, so the carriers' own conduction of heat would leave a poor thermoelectric."]}, "run_times": {"this_property": ["r²SCAN single point, 2 runs (6 atoms): 7 s (72 k-points) and 11 s (240 k-points) on 4 vCPUs (AMD EPYC).", "r²SCAN single point with band energies, 2 runs (6 atoms, 72 k-points): 8 s (bands at 33 k-points) and 12 s (bands at 78 k-points) on 4 vCPUs (AMD EPYC).", "r²SCAN+SOC single point with band energies, 3 runs (6 atoms, 72 k-points): from 12 s (bands at 48 k-points) to 29 s (bands at 150 k-points) on 16 vCPUs (Intel Xeon), summing to 66 s.", "r²SCAN+SOC single point with band energies, 2 runs (6 atoms, 72 k-points): 25 s (bands at 12 k-points) and 25 s (bands at 10 k-points) on 4 vCPUs (Intel Xeon).", "Gaussian-process model of a hybrid's correction to the bands, 3 runs: 1 to 2 s each on 4 vCPUs (Intel Xeon), summing to 4 s.", "HSE06+SOC single point with band energies, 2 runs (6 atoms, 36 k-points, light settings): 68 s (bands at 28 k-points) and 1.8 min (bands at 20 k-points) on 16 vCPUs (Intel Xeon).", "BoltzTraP2, band interpolation and Boltzmann transport (6 atoms, 8 bands, 314 irreducible k-points): 5 s on 4 vCPUs (Intel Xeon).", "BoltzTraP2, band interpolation and search for valleys (6 atoms, 8 bands, 314 irreducible k-points): 3 s on 4 vCPUs (Intel Xeon).", "Together these used 71 vCPU-minutes."]}}